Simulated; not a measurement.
{"formula": "Rb2NiOs3O12", "space_group": "C2", "property": "magnetic ground state among collinear orders", "method": {"name": "r²SCAN", "program": "dft", "known_error": "On oxides and halides that come out as metals without a U in our tests, it told rightly whether a magnet has a net moment or is an antiferromagnet in 25 of 44, and gave moments to 32 of 38 that have no magnetic order. Its competing phases and elements may have used any of our builds. Put on one zero, their energies agreed within 0.13 meV per atom in nine of ten, but about one magnetic run in fifty ended in another state."}, "notes": ["The moments are spins alone, and a site's is that within a sphere whose radius is about 0.4 of its atom's shortest bond.", "A label such as Os2 counts that element's sites, in the structure's order.", "The values with spin–orbit coupling rest on a further run, with no atom moved and the spins started along c. All the others leave it out.", "Plain r²SCAN's moments in the antiferromagnetic metals that we tested were about right where the measured ones are large, but 1 to 2 μB too high where those are about 2 μB or less. Plain r²SCAN also gives moments, small or large, to many metals that have no magnetic order.", "Without a U, r²SCAN can turn an insulating oxide or halide with moments into a metal."], "caution": "Some of these results are doubtful; see the notes after them.", "values": {"magnetic_order": "antiferromagnetic", "kind_of_order_is_decided_in_this_method": false, "net_moment_μB_per_formula_unit": 0.0, "site_moments_μB": {"Ni": [1.39, -1.39], "Os2": [0.16, -0.16], "Os1": [0.17, -0.17], "O6": [0.04, -0.04], "O5": [0.04, -0.04], "O2": [0.04, -0.04], "O4": [0.03, -0.03]}, "with_spin_orbit": {"sizes_of_spin_moments_μB": {"Ni": 1.39, "Os": 0.15}}, "without_it_on_the_same_k_points": {"sizes_of_spin_moments_μB": {"Ni": 1.39, "Os": 0.16}}, "list_of_orders": [{"order": "the ground state's order (spins opposed in 2/3 of the Ni–Ni pairs at 7.06 Å)", "energy_meV_per_magnetic_atom": -36}, {"order": "spins opposed in all of the Ni–Ni pairs at 7.06 Å", "energy_meV_per_magnetic_atom": -32}, {"order": "spins opposed in 1/3 of the Ni–Ni pairs at 7.06 Å", "energy_meV_per_magnetic_atom": -10.3}, {"order": "parallel spins", "energy_meV_per_magnetic_atom": 0}]}, "structure": {"cell": {"a": 11.972, "b": 7.264, "c": 7.009, "beta": 123.06}, "sites": [["Rb", "4c", 0.1277, 0, 0.3897], ["Ni", "2a", 0, 0.4645, 0], ["Os", "2b", 0, 0.4977, 0.5], ["Os", "4c", 0.246, 0.7469, 0.0014], ["O", "4c", 0.0666, 0.4653, 0.3255], ["O", "4c", 0.118, 0.6871, 0.6761], ["O", "4c", 0.128, 0.6576, 0.0578], ["O", "4c", 0.1315, 0.2694, 0.0677], ["O", "4c", 0.1334, 0.3078, 0.693], ["O", "4c", 0.1794, 0.983, 0.9207]], "relaxed_in": "r²SCAN", "starting_structure": "a calculated one from the Alexandria database"}, "ground_state": {"method": "r²SCAN", "program": "dft", "energy_above_hull_meV_per_atom": 18}, "notes_on_the_results": {"notes": ["By their coarse meshes of k-points, the list's energies can be several meV off.", "The crystal's relaxation began in space group R-3m with 18 atoms in the primitive cell, and didn't keep that symmetry.", "The magnetic order is undecided, since the orders that were compared may have ended in different structures or states. The values are for the one that ends lowest. Spins are opposed in 2/3 of the Ni–Ni pairs at 7.00 Å and in all at 7.24 Å. The spins form alternating (100) layers, 5.0 Å apart. The pairs that O bridges at over 140° are Ni–O–Os at 3.58 Å (147°), all opposed; and Os–O–Os at 3.63 Å (141°), all opposed.", "This is the lowest state found from 13 collinear starts. The list's distances and energies, per Ni, are from rougher runs with fewer k-points, on the structure relaxed from parallel spins. With the two compared states relaxed and with the full k-points, this state lies 121 meV per Ni below parallel spins. The list leaves out the state without moments, which lies at +330.", "This order ends lower than in the list, after a relaxation that strains the crystal by up to 1.5% and shifts atoms by up to 0.16 Å.", "The spins lie far apart for so large a coupling. So the final difference probably comes from a distortion or a state that only one of the orders reached."]}}